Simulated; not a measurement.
{"formula": "MgGa2SiAs4", "space_group": "I-42m", "property": "point defect", "of": {"defect": "Si on Ga's site"}, "method": {"name": "r²SCAN supercell at one k-point, searched from several starting structures in PBEsol, corrected for its size, and set against HSE06's band edges", "program": "VASP 6.6.1, with our DFT code for the band edges and the permittivity, and pydefect 0.10.1 for the correction", "known_error": "This sort of defect wasn't checked systematically, but donors' levels deeper than 0.1 eV were 0.4 eV from measured ones on average, and anion vacancies' 0.6 eV; formation energies were 0.5 eV off for Schottky and Frenkel pairs, nearly all in halides, and a like calculation of neutral oxygen vacancies was 0.8 eV off."}, "notes": ["Charges from +1 to −1 were calculated, in a supercell of 48 atoms whose images lie 10.7 Å apart. There, at one mean-value k-point, away from Γ, VASP relaxed twelve defect structures with PBEsol, and then, with r²SCAN, the best at each charge that the defect held. A relaxation stops, often at its first step in the second functional, once it is predicted to gain under 4 meV more in the first or 8 meV in the second, and that gain is counted. One that runs out of steps may have up to 50 meV left. The size correction (after Kumagai and Oba) uses a static permittivity of 12.5.", "Only the nearest neighbours are listed, so longer bonds may be left out.", "The remaining notes are on the crystal's structure and ground state.", "The gap in r²SCAN is typically 20 to 30% too narrow, by our tests."], "values": {"host_band_gap_eV": 1.55, "stable_charges": [1, 0], "transition_levels": [{"charges": "+1/0", "above_valence_band_eV": 1.54, "below_conduction_band_eV": 0.01, "kind": "shallow donor"}], "formation_energy_with_fermi_level_at_valence_band_top_eV": {"+1": -0.42, "0": 1.12, "-1": 3.06}, "formation_energy_with_fermi_level_in_mid_gap_eV": 0.35, "growth_for_these_energies": {"favours_the_defect": "most", "chemical_potentials_from_elements_at_0_K_eV": {"Si": 0.0, "Ga": -0.66}, "in_equilibrium_with": ["the phases into which the crystal would decompose, in its place", "solid GaAs from the Materials Project", "solid SiAs (structure by analogy)"]}, "opposite_growth": {"chemical_potentials_from_elements_at_0_K_eV": {"Si": -0.28, "Ga": -0.85}, "in_equilibrium_with": ["the phases into which the crystal would decompose, in its place", "solid GaAs from the Materials Project", "solid MgSiAs₂ from the Materials Project", "solid Mg₃As₂ from the Materials Project", "solid MgAs₄ from the Materials Project"], "adds_to_formation_energy_eV": 0.09}}, "structure": {"cell": {"a": 5.769, "c": 11.111}, "sites": [["Mg", "2a", 0, 0, 0], ["Ga", "4d", 0, 0.5, 0.25], ["Si", "2b", 0, 0, 0.5], ["As", "8i", 0.2341, 0.2341, 0.3751]], "relaxed_in": "r²SCAN", "starting_structure": "a calculated one from the Alexandria database"}, "ground_state": {"method": "r²SCAN", "program": "our DFT code", "energy_above_hull_meV_per_atom": 14, "magnetic_order": "none"}, "notes_on_the_results": {"notes": ["Aligned by the mean electrostatic potential, HSE06's valence-band top lies 0.19 eV below r²SCAN's, and its conduction-band bottom 0.19 eV above r²SCAN's, whose gap is 1.18 eV with the supercell's settings. Unless it is said below, a deep level stays put while those edges move, so its depth changes by that edge's shift.", "The level (+1/0) is shallow: no deeper state of its electron was found by a search that began in PBEsol, and a hydrogen-like model with a calculated band mass of 0.12 free-electron masses binds it by roughly 0.011 eV. No negative state was found to be stable in the gap (though the crossing (+1/−1) lies only 0.19 eV inside the conduction band).", "At a charge of +1, it has 4 As at 2.40 Å, where Ga had 4 As at 2.47 Å.", "At a charge of −1 it or the atoms near it can rearrange, but the best such structure that was found misses being stable by 0.40 eV where it comes nearest: it has 3 As at 2.41 Å and 1 Mg at 2.84 Å, where Ga had 4 As at 2.47 Å (of which 1 As is now 3.67 Å away), and lies 1.4 Å off the site.", "These energies put the crystal 14 meV per atom above its competing phases of other formulas, which is within the functional's error, so it is taken as level with them, which narrows the chemical potentials' range or fixes them.", "With the Fermi level less than 0.42 eV above the valence-band top its energy is below zero, so it would form until it had pushed the Fermi level back."]}, "run_times": {"this_property": ["Our DFT code, r²SCAN single point (8 atoms, 75 k-points): 7 s on 4 vCPUs (AMD EPYC).", "Our DFT code, HSE06 single point with band energies (8 atoms, 75 k-points, bands at 2 k-points): 46 s on 16 vCPUs (AMD EPYC).", "Our DFT code, r²SCAN single point with band energies (8 atoms, 5×5×5 k-mesh, bands at 4 k-points): 8 s on 4 vCPUs (AMD EPYC).", "Our DFT code, r²SCAN DFPT Γ-point phonons, permittivity and Born charges with their ground state (8 atoms, 147 k-points, 8×8×8 k-mesh for the density and further k-points of its own for the field's response): 46 s on 16 vCPUs (AMD EPYC).", "pydefect, finite-size charge corrections, 11 runs: 2 to 3 s each on 4 vCPUs (AMD EPYC), summing to 24 s.", "Its runs, timed or not, include those on the perfect crystal, and any on an element, but not those behind its hull of competing phases."]}}